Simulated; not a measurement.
{"formula": "LiH", "space_group": "Fm-3m", "property": "the gap and the moments in HISS, a hybrid with two range separations", "method": {"name": "a middle-range hybrid, starting from the crystal as relaxed in r²SCAN", "program": "dft", "run_in": "HISS", "in_general": "HISS has exact exchange only at middle range (Lucero et al., 2012). Spin–orbit coupling and zero-point motion are left out. Allowing for those, in our tests it usually beat HSE06 in main-group semiconductors above 1.5 eV (tetrahedral ones mostly within 0.3), copper and silver halides, and wide-gap ionic crystals, though there it stays too narrow. Narrower gaps were too wide, and transition-metal oxides' by up to 3 eV. The DFT code gives the levels and the moments, and our own scripts find the band edges among them.", "caveats": ["The authors of HISS fitted its three parameters partly to the band gaps of a small set of solids, and this crystal may have been among them."]}, "notes": ["The DFT code calculated the crystal as relaxed in r²SCAN, with no atom moved, in HISS, which has exact exchange only at middle range, on PBE: at most 36%, where two electrons are 0.8 Å apart, and none where they meet or are far apart."], "structure": {"cell": {"a": 4.006}, "sites": [["Li", "4a", 0, 0, 0], ["H", "4b", 0.5, 0.5, 0.5]], "relaxed_in": "r²SCAN", "starting_structure": "a measured one, of the deuterated compound, from the Crystallography Open Database"}, "values": {"band_gap_by_HISS_in_eV": 4.6, "excess_of_the_least_direct_gap_over_the_band_gap_by_HISS_in_eV": 0}, "notes_on_the_results": {"notes": ["Band gap (HISS): 4.60 eV, direct, at X. r²SCAN's own gap is 3.63 eV, and direct."]}, "run_times": {"this_calculation": ["HISS single point with band energies (2 atoms, 7×7×7 k-mesh, bands at 2 k-points): 2 s on 16 vCPUs (AMD EPYC)."]}}